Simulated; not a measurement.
{"formula": "Ba2ZnF6", "space_group": "I4/mmm", "property": "point defect", "of": {"defect": "Er on Ba's site"}, "method": {"name": "HSE06 supercell at one k-point, with the atoms held where r²SCAN left them after a search in PBEsol, and corrected for its size, with the 4f electrons of Er held in the core, as many as Er³⁺ has", "program": "VASP 6.6.1, with our DFT code for the band gap and the permittivities, and pydefect 0.10.1 for the correction", "known_error": "This sort of defect wasn't checked systematically, but donors' levels deeper than 0.1 eV were 0.3 eV from measured ones on average, and anion vacancies' 0.5 eV; any level at which the 4f shell of Er gains or loses an electron is missing, and so is any charge that needs one."}, "notes": ["Charges from +1 to −1 were calculated, in a supercell of 81 atoms whose images lie 11.8 Å apart. There, at one mean-value k-point, away from Γ, VASP relaxed 14 defect structures with PBEsol, and then, with r²SCAN, the best at each charge that the defect held. A relaxation stops, often at its first step in the second functional, once it is predicted to gain under 4 meV more in the first or 8 meV in the second, and that gain is counted. One that runs out of steps may have up to 50 meV left. The size correction (after Kumagai and Oba) uses a static permittivity of 14.6 to 15.9 by axis.", "This Er has its usual valence at a charge of +1, so at −1 the last electrons may be trapped on the host's atoms beside it. Only the nearest neighbours are listed, so longer bonds may be left out.", "The remaining notes are on the crystal's structure and ground state.", "The gap of a halide in r²SCAN is typically 25 to 35% too narrow, by our tests."], "caution": "Some of these results are doubtful; see the notes after them.", "structure": {"cell": {"a": 4.122, "c": 15.965}, "sites": [["Ba", "4e", 0, 0, 0.3496], ["Zn", "2a", 0, 0, 0], ["F", "4c", 0, 0.5, 0], ["F", "4d", 0, 0.5, 0.25], ["F", "4e", 0, 0, 0.1212]], "relaxed_in": "r²SCAN", "starting_structure": "a calculated one from the Materials Project"}, "values": {"host_band_gap_eV": 7.33, "stable_charges": [1, -1], "transition_levels": [{"charges": "+1/-1", "above_valence_band_eV": 5.44, "below_conduction_band_eV": 1.9}]}, "ground_state": {"method": "r²SCAN", "program": "our DFT code", "energy_above_hull_meV_per_atom": 4, "magnetic_order": "none"}, "notes_on_the_results": {"notes": ["VASP then ran HSE06 on four of the defect's structures and on the perfect cell, with the atoms held. Those are the states that were stable in r²SCAN or might become so, and the hybrid hasn't tested any other charge. The valence-band top is the perfect cell's highest level, moved by r²SCAN's step from its k-point to the true top, and the gap of 7.3 eV is HSE06's by our DFT code.", "As the Fermi level rises through the gap, the defect's charge goes from +1 to −1. (+1/−1) lies 5.44 eV above the valence-band top and 1.90 eV below the conduction-band bottom. It takes more than one electron at once (negative U), and there the charge 0 lies 1.25 eV higher.", "Counting from the valence-band top, the study from r²SCAN's energies, in the same gap, has (+1/−1) at 5.38 eV.", "At a charge of +1, it has 8 F at 2.21 to 2.35 Å, where Ba had 12 F at 2.60 to 3.16 Å (of which 4 F are now 4.01 Å away), and lies 0.5 Å off the site, and 4 F atoms have moved 0.8 to 0.9 Å towards the defect's site. At a charge of −1, it has 7 F at 2.11 to 2.41 Å, where Ba had 12 F at 2.60 to 3.16 Å (of which 5 F are now 3.35 to 4.38 Å away), and lies 0.6 Å off the site, and one F atom has moved 3.0 Å off its site.", "At a charge of −1 at least one starting structure didn't settle, or rearranged the whole cell, and is left out. The 4f electrons of Er are held in the core, so any band edge, level or trapping that they would bring is left out.", "HSE06 often makes so wide a gap too narrow, by a few tenths of an eV or, in the widest, by over 2 eV, so levels may lie further from one edge or both than is given, and one just inside the true gap may be missed.", "Another form of this crystal is 5 meV per atom lower, so this one may be unstable to a distortion that this supercell can't hold."]}, "run_times": {"this_property": ["Our DFT code, r²SCAN single point (9 atoms, 64 k-points): 5 s on 4 vCPUs (AMD EPYC).", "Our DFT code, HSE06 single point with band energies (9 atoms, 75 k-points, bands at 1 k-point): 26 s on 16 vCPUs (AMD EPYC).", "Our DFT code, r²SCAN single point with band energies (9 atoms, 147 k-points, bands at 4 k-points): 6 s on 4 vCPUs (AMD EPYC).", "Our DFT code, r²SCAN DFPT Γ-point phonons, permittivity and Born charges with their ground state (9 atoms, 64 k-points, further k-points of its own for the field's response): 30 s on 4 vCPUs (AMD EPYC).", "pydefect, finite-size charge corrections, 24 runs: 2 to 3 s each on 4 vCPUs (AMD EPYC), summing to 63 s.", "Its runs, timed or not, include those on the perfect crystal, and the semilocal search for the defect's structures."]}}